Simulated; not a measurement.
{"conductor": "NiSi (MnP type)", "space_group": "Pnma (62)", "shape": "a free-standing (001) film with both faces ending in Si that, as cut, lies 0.59 Å above the next layer, of Ni", "atoms_in_the_bare_cut's_repeat": "Ni6Si6", "cover_on_the_upper_face": "F", "nominal_thickness_nm_at_r²SCAN's_lattice": 0.84, "series": ["The (001) films of NiSi (MnP type) with both faces ending in Si that, as cut, lies 0.59 Å above the next layer, of Ni, with F on the upper face", "Covers on the 0.84 nm (001) film of NiSi (MnP type) with both faces ending in Si that, as cut, lies 0.59 Å above the next layer, of Ni"], "about": "The ballistic conductance counts the channels that are open along the current, with the atoms at rest. It's the most that this perfect periodic structure could pass, with ideal contacts, and isn't a resistivity: a real line conducts far less once it's longer than a mean free path, and roughness can scatter its surface's states most.", "method": "Plane-wave PAW DFT in VASP, in r²SCAN, PBEsol and RPBE, at 450 eV, with the datasets F, Si and Ni, about 13 Å of vacuum and no dipole correction. The structure is r²SCAN's, and in PBEsol and RPBE it's scaled evenly to that method's own bulk volume, without being relaxed again. The self-consistent run, which gives the work function, has a Gaussian smearing of 0.06 eV, and k-points that span 60 Å or more. In its fixed potential we took the bands and their slopes at 950 k-points in r²SCAN, on a mesh that is 3 times as fine near the Fermi level. Our own script then continued each level linearly across its cell of that mesh, found the chemical potential at 300 K, and averaged the number of open channels over the electrons' energies. The bulk's values are calculated likewise, along the same direction. The nominal thickness is that of a layer that holds the conductor's atoms at the bulk's mean volume for an atom. The adsorption energy is over the bare film and half of a molecule of F2, at 0 K and with no zero-point energy, so a negative one binds. 1 fΩ m² is 10⁻¹⁵ Ω m², and one quantum is 77.5 µS.", "structure_found_by": "It's a flat cut through the crystal. It keeps r²SCAN's bulk lattice along its plane, in the shortest repeat. PBEsol relaxed all its atoms, both as cut and from a shaken start with no symmetry. The shaken one ended no lower, to within 5 meV, so r²SCAN then relaxed the other. Longer repeats and other packings weren't searched, so it needn't be the lowest form, and a real film might reconstruct or break up. One F atom in each repeat was then set on the upper face at 6 places in turn, and the whole film was shaken and relaxed in PBEsol. Those ended up to 0.00 eV apart, and r²SCAN relaxed the lowest, in any symmetry that it nearly had and that cost it no energy. Other coverages, other orders and starts beneath the face weren't tried. The cover has one atom in each repeat of the bare film, or 5.9 per nm². It's perfectly ordered, so it changes the bands but scatters nothing. Its atoms lie 3.3 Å apart, in rows that are 5.1 Å apart and run at 0° to [010] and 90° to [100]. r²SCAN's relaxation has 0.1 eV of smearing, and k-points that span 40 Å or more. With those it also tried a start with parallel moments and one with mixed signs. No moment of 0.1 μB stayed that lowers the cell by 3 meV, so the final runs start with no spin. r²SCAN was also searched again with its final run's settings, from parallel and mixed moments, and the lowest settled state is taken if it's over 3 meV lower, in that method alone and with no further relaxation. The bare film, with which it's compared, is magnetic in r²SCAN.", "tests": "Our sums gave free electrons' exact conductance within 1% in one, two and three dimensions, but they can miscount at a node or a small gap, usually upwards, unless the mesh there is very fine. Several metals' bulk conductances are within about 1% of those that a second code, our DFT code, gave by another method, and CoSi's and CuAl2's within 3%. A finer mesh moved most tested bulks' by at most about 1%. In seven films, of Cu, Ru, Mo, NiAl, MoP, CoSi and NbAs, a cutoff of 600 eV, 5 Å more vacuum, denser k-points or a finer mesh for the bands moved r²SCAN's conductance by at most 1.1%, its excess energy by 0.4% and its work function by 0.03 eV (0.7%). ", "lab_check": "The conductance hasn't been checked against measurements. The work functions missed our check, on 24 clean faces of ten elements, in films of 1.5 nm or more, against Derry, Kern and Worth's recommended values (as arXiv:1902.07811 quotes them). On average r²SCAN's were 0.28 eV (5.9%) off, PBEsol's 0.20 eV (4.2%) and RPBE's 0.41 eV (8.7%), mostly too low, where our mark was 5%. Their changes between faces were 38 to 43% off, against a mark of 35%, though about 89% had the right sign.", "doubts": ["Some of these results are doubtful; see the notes after them."], "results": {"r²SCAN": {"ballistic_conductance_along": {"[010]": {"in_quanta_of_2e2_over_h_per_nm_of_width": 6.05, "per_area_of_the_cross_section_per_fOhm_m2": 0.561, "the_bulk's_per_fOhm_m2": 0.566, "over_the_bulk's": 0.991, "over_the_bare_film's": 0.955, "quanta_with_the_chemical_potential_shifted_by_eV": {"-0.2": 6.14, "-0.1": 5.92, "+0.1": 6.01, "+0.2": 5.83}, "conductivity_over_the_bulk's_if_all_states_had_one_lifetime": 0.817}, "[100]": {"in_quanta_of_2e2_over_h_per_nm_of_width": 4.46, "per_area_of_the_cross_section_per_fOhm_m2": 0.414, "the_bulk's_per_fOhm_m2": 0.647, "over_the_bulk's": 0.639, "over_the_bare_film's": 0.994, "quanta_with_the_chemical_potential_shifted_by_eV": {"-0.2": 4.54, "-0.1": 4.73, "+0.1": 3.48, "+0.2": 3.89}, "conductivity_over_the_bulk's_if_all_states_had_one_lifetime": 0.307}}, "density_of_states_at_the_chemical_potential_per_eV_and_atom_of_the_conductor": 0.414, "the_bulk's_density_of_states": 0.248, "mean_of_the_two_faces'_work_functions_eV": 5.15, "adsorption_energy_eV_per_atom": -4.65}, "PBEsol": {"lengths_scaled_by": 0.9976, "ballistic_conductance_along": {"[010]": {"in_quanta_of_2e2_over_h_per_nm_of_width": 6.42, "per_area_of_the_cross_section_per_fOhm_m2": 0.596, "the_bulk's_per_fOhm_m2": 0.577, "over_the_bulk's": 1.03, "over_the_bare_film's": 0.935, "quanta_with_the_chemical_potential_shifted_by_eV": {"-0.2": 6.24, "-0.1": 6.22, "+0.1": 6.24, "+0.2": 6.14}, "conductivity_over_the_bulk's_if_all_states_had_one_lifetime": 0.844}, "[100]": {"in_quanta_of_2e2_over_h_per_nm_of_width": 4.5, "per_area_of_the_cross_section_per_fOhm_m2": 0.418, "the_bulk's_per_fOhm_m2": 0.654, "over_the_bulk's": 0.639, "over_the_bare_film's": 0.854, "quanta_with_the_chemical_potential_shifted_by_eV": {"-0.2": 4.47, "-0.1": 4.79, "+0.1": 3.5, "+0.2": 4.2}, "conductivity_over_the_bulk's_if_all_states_had_one_lifetime": 0.301}}, "density_of_states_at_the_chemical_potential_per_eV_and_atom_of_the_conductor": 0.445, "the_bulk's_density_of_states": 0.258, "mean_of_the_two_faces'_work_functions_eV": 5.15, "adsorption_energy_eV_per_atom": -4.43}, "RPBE": {"lengths_scaled_by": 1.0158, "ballistic_conductance_along": {"[010]": {"in_quanta_of_2e2_over_h_per_nm_of_width": 6.41, "per_area_of_the_cross_section_per_fOhm_m2": 0.585, "the_bulk's_per_fOhm_m2": 0.563, "over_the_bulk's": 1.04, "over_the_bare_film's": 0.92, "quanta_with_the_chemical_potential_shifted_by_eV": {"-0.2": 5.95, "-0.1": 6.14, "+0.1": 6.31, "+0.2": 6.02}, "conductivity_over_the_bulk's_if_all_states_had_one_lifetime": 0.857}, "[100]": {"in_quanta_of_2e2_over_h_per_nm_of_width": 4.42, "per_area_of_the_cross_section_per_fOhm_m2": 0.404, "the_bulk's_per_fOhm_m2": 0.637, "over_the_bulk's": 0.633, "over_the_bare_film's": 0.819, "quanta_with_the_chemical_potential_shifted_by_eV": {"-0.2": 4.25, "-0.1": 4.73, "+0.1": 3.45, "+0.2": 4.17}, "conductivity_over_the_bulk's_if_all_states_had_one_lifetime": 0.301}}, "density_of_states_at_the_chemical_potential_per_eV_and_atom_of_the_conductor": 0.475, "the_bulk's_density_of_states": 0.276, "mean_of_the_two_faces'_work_functions_eV": 5.04, "adsorption_energy_eV_per_atom": -4.24}}, "agreement_on_the_conductance_per_area": {"[010]": {"range_across_methods_as_percent_of_their_mean": 6, "it_is": "within 3% of the bulk's in at least one method"}, "[100]": {"range_across_methods_as_percent_of_their_mean": 3, "it_is": "below the bulk's in every method"}}, "inside_the_film": {"about": "In r²SCAN. The shares of the conductance along [010] weigh each state by its projections on the atoms' spheres, which favour d orbitals.", "layers": 12, "spacings_of_the_top_layers_in_the_bulk_and_here_A": [[0.588, 0.644], [0.681, 0.594], [0.588, 0.46]], "the_cover": {"atoms_per_nm2": 5.9, "height_over_the_conductor's_highest_atom_A": 1.58, "bonds_within_1.25_times_its_shortest_A": {"Si": [1.61]}, "percent_of_the_conductance": 1.3}, "percent_of_the_conductance_by_layer_from_the_top": [["Si", 3.4], ["Ni", 15.5], ["Ni", 10.1], ["Si", 3.4], ["Si", 3.7], ["Ni", 12.7], ["Ni", 12.7], ["Si", 3.2], ["Si", 2.9], ["Ni", 11.1], ["Ni", 14.6], ["Si", 5.4]]}, "structure_in_r²SCAN": {"repeat_A": [[3.3378, 0.0, 0.0], [0.0, 5.1166, 0.0]], "currents'_directions": {"[010]": [1.0, 0.0, 0.0], "[100]": [0.0, -1.0, 0.0]}, "atoms_A": [["Si", 2.498, -1.544, 7.686], ["Ni", 4.167, -0.067, 8.117], ["Ni", 4.167, -2.574, 8.751], ["Si", 2.498, -4.151, 9.269], ["Si", 4.167, -0.896, 10.266], ["Ni", 2.498, -2.486, 10.845], ["Ni", 2.498, 0.075, 11.491], ["Si", 4.167, -3.463, 12.052], ["Si", 2.498, -1.555, 13.122], ["Ni", 4.167, -0.003, 13.582], ["Ni", 4.167, -2.67, 14.176], ["Si", 2.498, -4.226, 14.82], ["F", 2.498, 0.587, 16.396]]}, "notes_on_the_results": {"doubts": ["Of the bare film. It has moments in r²SCAN, unlike the bulk in these runs. r²SCAN tends to overestimate a metal's moments, so they may be too large or spurious.", "Of the bare film. Only r²SCAN's values are of a state with spin, as the other methods' final runs have none, which is part of their spread.", "Of the bare film. ", "Of the bare film. In r²SCAN two starts ended in different states of the spins. "]}, "run_times": ["r²SCAN relaxation of a bulk crystal, in VASP, 2 runs (8 atoms): 88 to 351 s each on 16 vCPUs (AMD EPYC).", "r²SCAN bands of a bulk crystal, in VASP (8 atoms): 718 s on 32 vCPUs (AMD EPYC).", "PBEsol relaxation of a bulk crystal, in VASP, which ended unfinished (8 atoms): 273 s on 16 vCPUs (AMD EPYC).", "PBEsol relaxation of a bulk crystal, in VASP (8 atoms): 122 s on 16 vCPUs (AMD EPYC).", "PBEsol bands of a bulk crystal, in VASP (8 atoms): 364 s on 32 vCPUs (AMD EPYC).", "RPBE relaxation of a bulk crystal, in VASP, which ended unfinished (8 atoms): 314 s on 16 vCPUs (AMD EPYC).", "RPBE relaxation of a bulk crystal, in VASP (8 atoms): 87 s on 16 vCPUs (AMD EPYC).", "RPBE bands of a bulk crystal, in VASP (8 atoms): 421 s on 32 vCPUs (AMD EPYC).", "PBEsol relaxation of a film, in VASP, 9 runs (12 to 13 atoms): 68 to 2,055 s each on 16 vCPUs (AMD EPYC, Intel Xeon).", "r²SCAN relaxation of a film, in VASP, 2 runs (12 to 13 atoms): 700 to 701 s each on 16 vCPUs (AMD EPYC, Intel Xeon).", "r²SCAN single point of a film, in VASP, 9 runs (12 to 13 atoms): 201 to 1,291 s each on 16 vCPUs (AMD EPYC, Intel Xeon).", "r²SCAN bands of a film, in VASP, 3 runs (12 to 13 atoms): 4,848 to 15,839 s each on 16 vCPUs (AMD EPYC, Intel Xeon).", "r²SCAN single point of a bulk crystal, in VASP (8 atoms): 356 s on 16 vCPUs (Intel Xeon).", "PBEsol bands of a film, in VASP, 2 runs (12 to 13 atoms): 2,452 to 3,919 s each on 16 vCPUs (AMD EPYC).", "PBEsol single point of a bulk crystal, in VASP (8 atoms): 287 s on 16 vCPUs (Intel Xeon).", "RPBE bands of a film, in VASP, 2 runs (12 to 13 atoms): 2,387 to 2,523 s each on 16 vCPUs (AMD EPYC, Intel Xeon).", "RPBE single point of a bulk crystal, in VASP (8 atoms): 151 s on 16 vCPUs (AMD EPYC).", "PBEsol relaxation of a film, in VASP, which ended unfinished, 4 runs (13 atoms): 1,535 to 2,210 s each on 16 vCPUs (AMD EPYC).", "r²SCAN relaxation of a molecule, in VASP, 2 runs (2 atoms): 22 to 31 s each on 16 vCPUs (AMD EPYC).", "r²SCAN single point of a molecule, in VASP (2 atoms): 42 s on 16 vCPUs (AMD EPYC).", "PBEsol single point of a film, in VASP (12 atoms): 181 s on 16 vCPUs (Intel Xeon).", "PBEsol relaxation of a molecule, in VASP, 2 runs (2 atoms): 6 to 47 s each on 16 vCPUs (AMD EPYC).", "PBEsol single point of a molecule, in VASP (2 atoms): 12 s on 16 vCPUs (AMD EPYC).", "RPBE single point of a film, in VASP (12 atoms): 103 s on 16 vCPUs (AMD EPYC).", "RPBE relaxation of a molecule, in VASP, 2 runs (2 atoms): 8 to 17 s each on 16 vCPUs (AMD EPYC).", "RPBE single point of a molecule, in VASP (2 atoms): 12 s on 16 vCPUs (AMD EPYC)."]}